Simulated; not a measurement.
{"defect": "a vacancy of N", "place": "3.5 Å inside the electrode from interface 1", "stack": "orthorhombic Hf₀.₅Zr₀.₅O₂ between TiN(111) electrodes", "series": ["A vacancy of N, in a stack of orthorhombic Hf₀.₅Zr₀.₅O₂ between TiN(111) electrodes, by its depth"], "model": "The clean cell has 356 atoms and an area of 160 Å², with sides of 15.2 and 10.5 Å. It repeats the electrode and the oxide with no vacuum, so it's a shorted capacitor with two interfaces, whose outer planes of metal are 17.9 Å apart. The electrode is 7 atomic planes of rock-salt TiN(111), ending in Ti. It's strained by +1.6% and +1.3% in the plane, to fit the oxide, which has r²SCAN's lattice. The oxide has its exact formula, with no further oxygen for the electrode. Its interior is polarised across the layers, from interface 2 towards interface 1, and its planes of Hf and Zr alternate. From interface 1 to 2, its planes of 12 cations have 12, 24, 24, 24, 24, 24 and 12 O atoms before, between and after them. The learned potential PET-MAD annealed its faces from 2200 K, with springs that kept the electrode whole and the layers from mixing. r²SCAN took the lowest of 3 such stacks, tried 28 local disturbances on it (none of the last round lowered it by over 0.06 eV), and relaxed its atoms and period. It is one model, and a real interface has many structures.", "method": "Plane-wave PAW DFT, with waves that fade out about a cutoff of 510 eV and end at 561, a shifted 2×2×1 k-mesh and 0.2 eV of Gaussian smearing, extrapolated to none. The meta-GGA r²SCAN relaxed all the atoms. The screened hybrid HSE06, the meta-GGA LAK and the GGA PBEsol are single points on its structures. Each functional's last run had a search for lower electronic states, and a free spin unless a note says otherwise. A hybrid gives the oxide the widest gap of these, and is the least suited to the metal. The learned potential PET-MAD relaxed 16 starts at this site. r²SCAN relaxed 1 of the resulting forms. Before r²SCAN's lowest form was chosen, another learned potential relaxed 64 distortions of the best so far, which gave no new form to try. The lattice is the clean stack's. Every formation energy includes r²SCAN's step to a 4×4×1 mesh, which is +0.03 eV. The oxide's band edges are its bulk's in the same functional, lined up by the potential at its inner atoms. The cell is neutral, so any charge on the defect comes from the electrodes, whose Fermi level sets it. Every value is for this cell's 6.3 × 10¹³ defects per cm², with no correction to a lone defect. Inside the oxide that density favours smaller charges, lowers a positive defect's levels and raises a negative one's. No value has vibrations or temperature.", "known_errors": "Against 10 measured barriers for electrons, in stacks with stoichiometric interfaces, HSE06 was 1.34 eV off on average (42% of their size), mostly too low. That failed our check, as it did no better between like cases than predicting no change. Against 8 measured barriers for electrons, in stacks with oxidised interfaces, HSE06 was 0.80 eV off on average (25% of their size), mostly too low. That failed our check, as it did no better between like cases than predicting no change. A defect's shift of the barrier had the measured sign in 9 of 9 cases in HSE06, as a median over sites, though 7 of those medians were under 0.1 eV. No formation energy or size of a shift was checked. Where this model's barriers differ from a real gate's, a defect inside the oxide can take another charge there, and its energy differs by about its charge times that. In r²SCAN, doubling the cell's area (at one k-point) lowered the formation energies of charged defects inside the oxide by 0.07 to 0.21 eV in HfO₂ (four cases, averaging 3.5% of their mean size) and by 0.4 to 0.5 eV in SiO₂ (three, 23%). It moved two in amorphous Al₂O₃ by −0.1 and +0.7 eV, the second of which had rebuilt the small cell's glass, and two at an interface by up to 0.06 eV. A harder search, from other random starts, agreed within 0.02 eV in 22 of 23 sampled cases, and lowered one O vacancy in a glass by 1.4 eV (23%). Both used only PET-MAD. Further starts from another learned potential lowered 5 of 50 cases by over 0.1 eV, by a median of 0.4 eV (19%) and up to 4.8, and the method says whether this case had those. No search annealed, so a lower form can still be missed, above all in a glass.", "notes": ["In HSE06, LAK, r²SCAN and PBEsol the oxide's inner atoms hold a little charge at the Fermi level, in the tails of the electrode's states or in states of their own.", "With a free spin HSE06 makes a false magnet of this electrode (0.10 μB on its average atom), so its values here have no spin.", "In HSE06, LAK and r²SCAN the program warned that some Bader basins are unstable, as they can be in a metal, so those atoms' charges are less sure."], "conventions": "A formation energy exchanges atoms with N₂ molecules. Edges and peaks count from the Fermi level, and the near atoms' places from the defect, with z rising through the oxide from interface 1 to 2. The barrier runs from the Fermi level to the oxide's conduction edge. The bands' shift fades towards a far electrode because the two are shorted. The barrier's shift follows that of the bands back to the nearer interface, and a positive one raises the electrode's effective work function.", "the_site_in_the_clean_stack_in_r²SCAN": [{"atom": "N65", "bonds_angstrom": ["Ti 2.13", "Ti 2.14", "Ti 2.14", "Ti 2.15", "Ti 2.15", "Ti 2.16"], "bader_charge": -1.82}], "formation_energy_eV": {"HSE06": 2.78, "LAK": 2.94, "r²SCAN": 3.08, "PBEsol": 2.88}, "electron_barrier_of_the_clean_interface_eV": {"HSE06": 0.73, "LAK": 0.5, "r²SCAN": 0.49, "PBEsol": 0.39}, "shift_of_that_barrier_eV": {"HSE06": 0.03, "LAK": 0.03, "r²SCAN": 0.02, "PBEsol": 0.02}, "agreement_of_the_functionals": {"formation_energy": "the same sign in all, with a spread of 0.30 eV, or 10% of its mean size", "shift_of_the_barrier": "within 0.02 eV of zero in some, with a spread of 0.01 eV"}, "relaxed_structure": {"r²SCAN": {"bonds_angstrom": {"Ti87": {"N109": 2.05, "N105": 2.11, "N66": 2.14, "N108": 2.15, "N69": 2.15}, "Ti44": {"N22": 2.07, "N26": 2.1, "N23": 2.11, "N61": 2.13, "N64": 2.14}, "Ti83": {"N101": 2.05, "N105": 2.11, "N104": 2.11, "N62": 2.14, "N61": 2.15}, "Ti86": {"N107": 2.08, "N108": 2.12, "N104": 2.13, "N68": 2.14, "N64": 2.14}, "Ti48": {"N30": 2.07, "N69": 2.1, "N68": 2.13, "N26": 2.15, "N27": 2.15}, "Ti45": {"N24": 2.04, "N66": 2.11, "N62": 2.12, "N23": 2.13, "N27": 2.15}}, "distances_across_the_vacancy_angstrom": {"Ti87–Ti86": {"now": 3.15, "clean": 3.01}, "Ti87–Ti83": {"now": 3.15, "clean": 3.01}, "Ti87–Ti48": {"now": 3.09, "clean": 3.02}, "Ti83–Ti86": {"now": 3.17, "clean": 3.02}, "Ti44–Ti48": {"now": 3.16, "clean": 3.02}, "Ti87–Ti45": {"now": 3.1, "clean": 3.03}}, "largest_move_of_a_host_atom_angstrom": {"within 5 Å": 0.1, "beyond": 0.05}, "near_atoms_angstrom": {"Ti87": [1.57, 0.92, 1.24], "Ti48": [1.58, -0.89, -1.27], "Ti86": [0.01, -1.82, 1.27], "Ti83": [-1.58, 0.92, 1.27], "Ti44": [-1.58, -0.92, -1.28], "Ti45": [-0.01, 1.85, -1.26], "N105": [0.01, 1.74, 2.4], "N23": [-1.5, 0.86, -2.41], "N104": [-1.51, -0.86, 2.41], "N26": [-0.02, -1.75, -2.41], "N108": [1.53, -0.89, 2.41], "N27": [1.52, 0.91, -2.43], "N68": [1.52, -2.62, -0.02], "N64": [-1.52, -2.63, 0.0], "N61": [-3.03, 0.0, -0.02], "N69": [3.04, 0.03, -0.06], "N66": [1.52, 2.64, -0.02], "N62": [-1.52, 2.64, 0.0], "N109": [3.06, 1.78, 2.36], "N24": [-0.02, 3.51, -2.43], "N30": [3.02, -1.71, -2.5], "N101": [-3.06, 1.76, 2.42], "N107": [0.02, -3.53, 2.45], "N22": [-3.04, -1.77, -2.48]}}}, "electrons": {"HSE06": {"oxide_edges_nearest_the_defect_in_the_clean_stack_eV": {"valence": -4.83, "conduction": 0.73}, "bader_charges": {"Ti87": 1.6, "Ti44": 1.62, "Ti83": 1.63, "Ti86": 1.61, "Ti48": 1.58, "Ti45": 1.6}, "their_changes_from_the_clean_stack": {"Ti87": -0.27, "Ti44": -0.25, "Ti83": -0.25, "Ti86": -0.25, "Ti48": -0.25, "Ti45": -0.25}, "shift_of_the_oxide's_bands_eV_by_distance_from_that_interface": {"4 Å": 0.01, "7 Å": 0.02, "9 Å": 0.03, "12 Å": 0.02, "14 Å": 0.01}}, "LAK": {"oxide_edges_nearest_the_defect_in_the_clean_stack_eV": {"valence": -4.08, "conduction": 0.5}, "bader_charges": {"Ti87": 1.6, "Ti44": 1.65, "Ti83": 1.64, "Ti86": 1.62, "Ti48": 1.6, "Ti45": 1.62}, "their_changes_from_the_clean_stack": {"Ti87": -0.29, "Ti44": -0.24, "Ti83": -0.25, "Ti86": -0.26, "Ti48": -0.25, "Ti45": -0.25}, "spin_on_the_near_atoms_muB": 0.03, "shift_of_the_oxide's_bands_eV_by_distance_from_that_interface": {"4 Å": 0.01, "7 Å": 0.02, "9 Å": 0.02, "12 Å": 0.02, "14 Å": 0.01}}, "r²SCAN": {"oxide_edges_nearest_the_defect_in_the_clean_stack_eV": {"valence": -3.97, "conduction": 0.49}, "bader_charges": {"Ti87": 1.56, "Ti44": 1.58, "Ti83": 1.59, "Ti86": 1.57, "Ti48": 1.55, "Ti45": 1.57}, "their_changes_from_the_clean_stack": {"Ti87": -0.26, "Ti44": -0.24, "Ti83": -0.24, "Ti86": -0.25, "Ti48": -0.24, "Ti45": -0.24}, "spin_on_the_near_atoms_muB": 0.03, "shift_of_the_oxide's_bands_eV_by_distance_from_that_interface": {"4 Å": 0.01, "7 Å": 0.02, "9 Å": 0.02, "12 Å": 0.02, "14 Å": 0.01}}, "PBEsol": {"oxide_edges_nearest_the_defect_in_the_clean_stack_eV": {"valence": -3.49, "conduction": 0.39}, "bader_charges": {"Ti87": 1.48, "Ti44": 1.5, "Ti83": 1.5, "Ti86": 1.49, "Ti48": 1.46, "Ti45": 1.48}, "their_changes_from_the_clean_stack": {"Ti87": -0.24, "Ti44": -0.23, "Ti83": -0.22, "Ti86": -0.23, "Ti48": -0.23, "Ti45": -0.23}, "spin_on_the_near_atoms_muB": 0.0, "shift_of_the_oxide's_bands_eV_by_distance_from_that_interface": {"4 Å": 0.01, "7 Å": 0.02, "9 Å": 0.02, "12 Å": 0.02, "14 Å": 0.01}}}, "run_times": ["search of the defect's forms with the learned potential PET-MAD (355 atoms): 186 s on 16 vCPUs (AMD EPYC).", "relaxation with r²SCAN (356 atoms): 15 s on one H200.", "single point with r²SCAN, 2 runs (355 to 356 atoms): 3,447 to 3,450 s each on 32 vCPUs (AMD EPYC).", "relaxation with r²SCAN (355 atoms): 1,587 s on 32 vCPUs (AMD EPYC).", "relaxations with a learned potential, and not DFT (355 atoms): 8 s on one shared H100.", "single point with r²SCAN, 2 runs (355 to 356 atoms): 149 to 243 s each on one H200.", "single point with HSE06, 3 runs (355 to 356 atoms): 126 to 2,699 s each on one H200.", "single point with LAK, 2 runs (355 to 356 atoms): 4,513 to 6,548 s each on 32 vCPUs (AMD EPYC).", "single point with PBEsol, 2 runs (355 to 356 atoms): 561 to 2,177 s each on 32 vCPUs (AMD EPYC, Intel Xeon)."]}